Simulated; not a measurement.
{"formula": "LaMgPdGe2", "space_group": "I-4m2", "property": "relaxed structure and formation energy", "method": {"name": "r²SCAN", "program": "dft", "known_error": "On alloys and other crystals with few anions or none in our tests, it missed measured formation enthalpies by 0.05 eV per atom and volumes by 1.5% on average. Its competing phases and elements may have used one too. Put on one zero, their energies agreed within 0.13 meV per atom in nine of ten, but about one magnetic run in fifty ended in another state."}, "notes": ["A learned potential took the relaxation's first steps, and DFT finished it. No distortion of lower symmetry was looked for, except any that an order of spins or orbitals brings, so the crystal may be unstable against one.", "The hull is built from a list of measured and predicted phases of these elements, in the same method. Most of those were relaxed by a learned potential and then loosely by DFT, which in a few left the potential's cell as it was.", "In our tests the cohesive energies of 22 transition metals missed by 0.4 eV per atom on average, and a compound carries its elements' errors in proportion.", "The states at the Fermi level are averaged over about 0.1 eV.", "Our list of phases has no other structure of this formula, so none was compared."], "structure": {"cell": {"a": 4.265, "c": 11.148}, "sites": [["La", "2a", 0, 0, 0], ["Mg", "2c", 0, 0.5, 0.25], ["Pd", "2d", 0, 0.5, 0.75], ["Ge", "4e", 0, 0, 0.3882]], "relaxed_in": "r²SCAN", "before_relaxation": {"source": "a calculated one from the Open Quantum Materials Database", "space_group": "I-4m2", "cell": {"a": 4.263, "c": 11.274}, "sites": [["La", "2a", 0, 0, 0], ["Mg", "2c", 0, 0.5, 0.25], ["Pd", "2d", 0, 0.5, 0.75], ["Ge", "4e", 0, 0, 0.3887]]}}, "values": {"formation_energy_eV_per_atom": -0.824, "energy_above_hull_meV_per_atom": 0, "cohesive_energy_eV_per_atom": 4.32, "band_gap_eV": 0.0, "states_at_fermi_level_per_eV_per_atom": 0.27, "unenhanced_sommerfeld_coefficient_mJ_per_K2_per_mol_of_atoms": 0.63, "density_g_per_cm3": 6.79, "volume_Å3_per_atom": 20.28, "magnetic_order": "none", "dimensions_of_bonding": 3, "is_polar": false, "nearest_neighbours_Å": {"Ge–Ge": 2.49, "Mg–Ge": 2.63, "Pd–Ge": 2.63, "La–Ge": 3.26}, "neighbours": {"La": "8 Ge at 3.26 Å, 4 Mg at 3.51 Å and 4 Pd at 3.51 Å", "Mg": "4 Ge at 2.63 Å, 4 Pd at 3.02 Å and 4 La at 3.51 Å", "Pd": "4 Ge at 2.63 Å, 4 Mg at 3.02 Å and 4 La at 3.51 Å", "Ge": "1 Ge at 2.49 Å, 2 Mg at 2.63 Å, 2 Pd at 2.63 Å and 4 La at 3.26 Å"}, "lowest_mixture_of_other_formulas": [{"formula": "La2PdGe3", "space_group": "Fmmm", "share_of_atoms": 0.4, "formation_energy_eV_per_atom": -0.979, "structure_is_from": "Alexandria"}, {"formula": "LaPdGe2", "space_group": "Cmcm", "share_of_atoms": 0.267, "formation_energy_eV_per_atom": -0.885, "structure_is_by_analogy": true}, {"formula": "Mg2Ge", "space_group": "Fm-3m", "share_of_atoms": 0.2, "formation_energy_eV_per_atom": -0.351, "structure_is_from": "the Materials Project"}, {"formula": "MgPd", "space_group": "Pm-3m", "share_of_atoms": 0.133, "formation_energy_eV_per_atom": -0.717, "structure_is_from": "the Materials Project"}], "energy_above_that_mixture_meV_per_atom": -31}, "notes_on_the_results": {"notes": ["The formation energy is relative to double hcp La, hcp Mg, fcc Pd (ferromagnetic in r²SCAN, unlike the real metal; the moments lower it by about 10 meV per atom) and diamond Ge.", "The relaxed crystal is itself among the listed phases, one from OQMD.", "No lower state came from starting with parallel spins."]}, "run_times": {"relaxation_and_ground_state": ["The learned potential PET-MAD, first guess at the structure, which DFT may not use (5 atoms): 11 s on 4 vCPUs (Intel Xeon).", "r²SCAN single point, 5 runs (5 atoms): from 10 s (100 k-points, spin-polarised) to 17 s (400 k-points, spin-polarised, light settings) on 4 vCPUs (AMD EPYC), summing to 67 s.", "r²SCAN relaxation (5 atoms, 400 k-points, 4 steps): 16 s on 4 vCPUs (AMD EPYC).", "r²SCAN single point with band energies (5 atoms, 512 k-points, bands at 187 k-points): 21 s on 4 vCPUs (AMD EPYC).", "Together these used 7.7 vCPU-minutes."]}}